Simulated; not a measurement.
{"formula": "BaSrNiWO6", "space_group": "F-43m", "property": "Bader charges", "method": {"name": "r²SCAN+U (U = 2.4 eV on Ni and 3 eV on W), with Bader's analysis of the density", "program": "our DFT code", "known_error": "In our tests on over 100 crystals, our DFT code's and VASP's mean charges of an element differed by 0.01 e in the median, and by about 0.3 e at most, in perchlorates, where our DFT code's match a calculation with all the electrons."}, "notes": ["A Bader charge is not an oxidation state: in a salt it's usually smaller, and in an alloy it also counts how the atoms share the space.", "Our own script averages the atoms' charges, and gives any maximum of the density on a bond between two like atoms of a non-metal or metalloid to those atoms.", "The values leave out spin–orbit coupling.", "The remaining notes are on the crystal's structure and ground state.", "In our tests on oxides of divalent Mn or Ni, the gap in r²SCAN with a U was mostly too narrow, by up to 1.8 eV.", "r²SCAN+U can choose the wrong magnetic order, or give one to a crystal that really has none."], "values": {"mean_charges_e": {"Ba": 1.59, "Sr": 1.66, "Ni": 1.38, "W": 3.15, "O": -1.3}, "mean_basin_volumes_Å3": {"Ba": 20.4, "Sr": 16.4, "Ni": 8.6, "W": 8.3, "O": 12.4}}, "structure": {"cell": {"a": 7.997}, "sites": [["Ba", "4a", 0, 0, 0], ["Sr", "4b", 0.5, 0.5, 0.5], ["Ni", "4c", 0.25, 0.25, 0.25], ["W", "4d", 0.75, 0.75, 0.75], ["O", "24g", 0.5098, 0.25, 0.25]], "relaxed_in": "r²SCAN+U (U = 2.4 eV on Ni and 3 eV on W)", "starting_structure": "a calculated one from the Materials Project"}, "ground_state": {"method": "r²SCAN+U", "program": "our DFT code", "energy_above_hull_meV_per_atom": 11, "magnetic_order": "antiferromagnetic"}, "run_times": {"this_property": ["Our DFT code, r²SCAN+U single point with Bader charges (20 atoms, 256 k-points, spin-polarised): 32 s on 16 vCPUs (AMD EPYC)."]}}